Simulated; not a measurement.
{"formula": "Tl2MoCl6", "space_group": "I4/mmm", "property": "a calculation that gave no result", "of": {"calculation": "magnetocrystalline anisotropy", "settings": {"functional": "r2SCAN", "self-consistent": false}}, "method": {"name": "magnetocrystalline anisotropy, for the crystal as relaxed in r²SCAN+U+rVV10 (U = 2.7 eV on Mo)", "program": "dft"}, "notes": ["The remaining notes are on the crystal's structure and ground state.", "r²SCAN+U+rVV10 can choose the wrong magnetic order, or give one to a crystal that really has none.", "With a U, an order of the d orbitals can distort a crystal far more than it really does."], "caution": "The crystal's structure or ground state is in some doubt; see the notes after the results.", "structure": {"cell": {"a": 6.79, "c": 10.158}, "sites": [["Tl", "4d", 0, 0.5, 0.25], ["Mo", "2a", 0, 0, 0], ["Cl", "4e", 0, 0, 0.2392], ["Cl", "8h", 0.247, 0.247, 0]], "relaxed_in": "r²SCAN+U+rVV10 (U = 2.7 eV on Mo)", "starting_structure": "a calculated one from the Materials Project"}, "ground_state": {"method": "r²SCAN+U+rVV10", "program": "dft", "energy_above_hull_meV_per_atom": 0, "magnetic_order": "antiferromagnetic"}, "notes_on_the_results": {"notes": ["The anisotropy is not settled, since second variation couldn't be solved, and self-consistent runs alone aren't made for an order of so low a symmetry. The finest k-mesh has 96 points, with a smearing of 0.1 eV.", "The remaining notes are on the crystal's structure and ground state.", "The crystal's relaxation began in space group Fm-3m with 9 atoms in the primitive cell, and didn't keep that symmetry.", "The gap in r²SCAN+U+rVV10 may be too narrow, but a U on Mo or W can also open a gap in a crystal that is really a metal."]}, "run_times": {"this_calculation": ["r²SCAN single point with force-theorem magnetic anisotropy, stopped by an error (18 atoms, 32 k-points, spin-polarised): 80 s on 16 vCPUs (AMD EPYC).", "r²SCAN single point, 2 runs (18 atoms, spin-polarised): 21 s (32 k-points) and 56 s (96 k-points) on 16 vCPUs (AMD EPYC).", "pymatgen, Ewald sums of magnetic dipoles: 2 s on 4 vCPUs (AMD EPYC).", "Together these used 42 vCPU-minutes."]}}